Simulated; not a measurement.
{"formula": "Y3ScO6", "space_group": "Ia-3", "property": "point defect", "of": {"defect": "Pm on Y's site"}, "method": {"name": "HSE06 supercell at one k-point, with the atoms held where r²SCAN left them after a search in PBEsol, and corrected for its size, with the 4f electrons of Pm held in the core, as many as Pm³⁺ has", "program": "VASP 6.6.1, with our DFT code for the band gap and the permittivities, and pydefect 0.10.1 for the correction", "known_error": "This sort of defect wasn't checked systematically, but donors' levels deeper than 0.1 eV were 0.3 eV from measured ones on average, and anion vacancies' 0.5 eV; any level at which the 4f shell of Pm gains or loses an electron is missing, and so is any charge that needs one."}, "notes": ["An electron that might trap itself beside it wasn't sought.", "The remaining notes are on the crystal's structure and ground state.", "The gap in r²SCAN is typically 20 to 30% too narrow, by our tests."], "caution": "Some of these results are doubtful; see the notes after them.", "values": {"stable_charges": null, "transition_levels": null}, "structure": {"cell": {"a": 10.421}, "sites": [["Y", "24d", 0.2856, 0, 0.25], ["Sc", "8a", 0, 0, 0], ["O", "48e", 0.0921, 0.1357, 0.6277]], "relaxed_in": "r²SCAN", "starting_structure": "an ordered model of a disordered alloy, made by putting other elements into a structure from the Materials Project or the Crystallography Open Database and relaxing it with the learned potential PET-OMat"}, "ground_state": {"method": "r²SCAN", "program": "our DFT code", "energy_above_hull_meV_per_atom": 29, "magnetic_order": "none"}, "notes_on_the_results": {"notes": ["Charges from +2 to −2 were calculated, in a supercell of 80 atoms whose images lie 10.4 Å apart. There, at one mean-value k-point, away from Γ, VASP relaxed 17 defect structures with PBEsol, and then, with r²SCAN, the best at each charge that the defect held. A relaxation stops, often at its first step in the second functional, once it is predicted to gain under 4 meV more in the first or 8 meV in the second, and that gain is counted. One that runs out of steps may have up to 50 meV left. The size correction (after Kumagai and Oba) uses a static permittivity of 14.5.", "VASP then ran HSE06 on five of the defect's structures and on the perfect cell, with the atoms held. Those are the states that were stable in r²SCAN or might become so, and the hybrid hasn't tested any other charge. The valence-band top is the perfect cell's highest level, moved by r²SCAN's step from its k-point to the true top, and the gap of 5.4 eV is HSE06's by our DFT code.", "Its levels in HSE06 aren't settled, since the study in r²SCAN, with self-interaction taken out, traps a hole on it, and the hybrid binds it less than that study does, and by under 0.6 eV if at all, on a structure from that study.", "Counting from the valence-band top, the study from r²SCAN's energies, in the same gap, has (+1/0) at 0.55 eV; (0/−1) at 5.04 eV; (−1/−2) at 5.22 eV. That study's energy at a charge of +1 isn't plain r²SCAN's, whose self-interaction tends to spread a carrier. The trapped hole's energy is taken from its orbital, as calculated in the same structure without that carrier. Not all of that study's levels are settled.", "These further numbers aren't settled. By HSE06's own states, at +2, +1, 0, −1 and −2, the metastable (+1/0) lies 0.21 eV above the valence-band top, (+2/0) lies 0.34 eV above the valence-band top, (0/−1) lies 0.20 eV below the conduction-band bottom and (−1/−2) lies 0.06 eV below the conduction-band bottom.", "The remaining notes are on the crystal's structure and ground state.", "The crystal lies 29 meV per atom above another structure of this formula, one built by analogy with a form of Ho₃ScO₆, in space group R-3."]}, "run_times": {"this_property": ["Our DFT code, r²SCAN single point (40 atoms, 3×3×3 k-mesh): 14 s on 4 vCPUs (Intel Xeon).", "Our DFT code, HSE06 single point with band energies (40 atoms, 2×2×2 k-mesh, bands at 1 k-point): 62 s on 16 vCPUs (AMD EPYC).", "Our DFT code, r²SCAN single point with band energies (40 atoms, 32 k-points, bands at 4 k-points): 19 s on 4 vCPUs (Intel Xeon).", "Our DFT code, r²SCAN DFPT Γ-point phonons, permittivity and Born charges with their ground state (40 atoms, 3×3×3 k-mesh, further k-points of its own for the field's response): 97 s on 16 vCPUs (AMD EPYC).", "pydefect, finite-size charge corrections, 25 runs: 2 to 3 s each on 4 vCPUs, summing to 57 s.", "Its runs, timed or not, include those on the perfect crystal, and the semilocal search for the defect's structures."]}}